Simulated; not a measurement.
{"formula": "CaIrPt", "space_group": "Imma", "property": "magnetic ground state among collinear orders", "method": {"name": "r²SCAN", "program": "dft", "known_error": "On metals with no moment on V to Ni or in an f shell in our tests, it told rightly whether a magnet has a net moment or is an antiferromagnet in 4 of 7, gave moments to 7 of 18 that have no magnetic order, and made weak magnets' moments several times too large. Its competing phases and elements may have used any of our builds. Put on one zero, their energies agreed within 0.13 meV per atom in nine of ten, but about one magnetic run in fifty ended in another state."}, "notes": ["The moments are spins alone, and a site's is that within a sphere whose radius is about 0.4 of its atom's shortest bond.", "The values with spin–orbit coupling rest on a further run, with no atom moved and the spins started along c. All the others leave it out."], "caution": "Some of these results are doubtful; see the notes after them.", "structure": {"cell": {"a": 5.264, "b": 5.384, "c": 7.692}, "sites": [["Ca", "4e", 0, 0.25, 0.6221], ["Ir", "4c", 0.25, 0.25, 0.25], ["Pt", "4a", 0, 0, 0]], "relaxed_in": "r²SCAN", "starting_structure": "a calculated one from the Alexandria database"}, "values": {"magnetic_order": "ferromagnetic", "kind_of_order_is_decided_in_this_method": false, "net_moment_μB_per_formula_unit": 0.12, "magnetisation_T": 0.025, "site_moments_μB": {"Ir": 0.12}, "spin_polarisation_at_fermi_level_percent": -3, "with_spin_orbit": {"net_spin_moment_μB_per_formula_unit": 0.0}, "without_it_on_the_same_k_points": {"net_spin_moment_μB_per_formula_unit": 0.1}, "list_of_orders": [{"order": "parallel spins", "energy_meV_per_magnetic_atom": -0.7}, {"order": "no moments", "energy_meV_per_magnetic_atom": 0}]}, "ground_state": {"method": "r²SCAN", "program": "dft", "energy_above_hull_meV_per_atom": 10}, "notes_on_the_results": {"notes": ["By their coarse meshes of k-points, the list's energies can be several meV off.", "The polarisation is averaged over about 0.1 eV, and is negative since it favours the minority spin.", "The magnetic order is undecided, since the lowest states are too close to rank with confidence. The values are for one of them. DFT often gives a metal weak moments that the real one lacks, so this one's may not be real.", "This is the lowest state found from eight collinear starts. The list's distances and energies, per Ir, are from rougher runs with fewer k-points, on the structure relaxed from parallel spins. With the two compared states relaxed and with the full k-points, the best other state lies 1.6 meV per Ir higher.", "Its states at the Fermi level have no value with spin–orbit coupling, since the ground state and the further runs with it and without it don't all have the same net moment, which may or may not be the coupling's doing.", "The moments vanish in a run with spin–orbit coupling, so the magnetic order that is given may exist only without it."]}}